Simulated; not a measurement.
{"formula": "Y2O2Te", "space_group": "I4/mmm", "property": "lattice thermal conductivity", "of": {"temperature_K": 300}, "method": {"name": "harmonic phonons by finite displacements in r²SCAN", "program": "Our DFT code for the forces and phonopy 4.13 for the interpolation, with our own scripts for the force constants and sums", "known_error": "In our tests of r²SCAN, 11 of 136 crystals with a measured structure had an imaginary mode, and in 7 crystals whose lowest mode was at 20i to 73i cm⁻¹, VASP's lay within 9 cm⁻¹ of it."}, "notes": ["Wavevectors q are in the reciprocal axes of the conventional cell.", "The values leave out spin–orbit coupling.", "The remaining notes are on the crystal's structure and ground state.", "The gap in r²SCAN is typically 20 to 30% too narrow, by our tests."], "structure": {"cell": {"a": 3.924, "c": 12.464}, "sites": [["Y", "4e", 0, 0, 0.3367], ["O", "4d", 0, 0.5, 0.25], ["Te", "2a", 0, 0, 0]], "relaxed_in": "r²SCAN", "starting_structure": "a calculated one from the Materials Project"}, "values": {"conductivity_W_per_m_K": null}, "ground_state": {"method": "r²SCAN", "program": "our DFT code", "energy_above_hull_meV_per_atom": 0, "magnetic_order": "none"}, "notes_on_the_results": {"notes": ["No conductivity was calculated, since the Boltzmann equation needs every phonon to be real.", "There are imaginary modes at 2 of the 10 wavevectors that were calculated. The lowest calculated mode is 37i cm⁻¹ at q = (1/2, 0, 1/2). It has 100% of its kinetic energy on Te, and moves the atoms mostly perpendicular to c. Te moves furthest. So the crystal would distort at 0 K, unless zero-point motion prevents it. Heat can make such a structure stable, which harmonic phonons can't show."]}, "run_times": {"this_property": ["Our DFT code, r²SCAN single point, 18 runs: from 14 s (5 atoms, 256 k-points) to 49 s (10 atoms, 128 k-points) on 4 vCPUs, summing to 9.0 min.", "Our DFT code, r²SCAN single point, 18 runs (20 atoms, 64 k-points): 17 to 25 s each on 16 vCPUs, summing to 6.1 min.", "Our DFT code, r²SCAN DFPT permittivity and Born charges with their ground state (5 atoms, 147 k-points, further k-points of its own for the field's response): 15 s on 4 vCPUs (AMD EPYC 9R45).", "phonopy, phonon spectrum and thermal properties from given force constants (5 atoms): 2 s on 4 vCPUs (Intel Xeon).", "phonopy, phonon density of states from given force constants (5 atoms): 2 s on 4 vCPUs (Intel Xeon).", "Together these used 2.2 vCPU-hours."]}}